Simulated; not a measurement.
{"material": "amorphous SiO₂/largely crystalline HfO₂ with an oxide layer of 75% Al and 25% Ti", "family": "dipole layers between amorphous silica and largely crystalline hafnia", "design": {"dopant": "Al", "codopant": "Ti", "share": 25}, "added_cations_1e14_per_cm2": {"Al": 5.44, "Ti": 1.81}, "method": "Learned potentials made this structure. NEP89 quenched the two films, and PET-MAD relaxed them, and then, with every mass set to 25 u, melted the middle of the stack at 5000 K, held it at 3200 K for 4.5 ps, cooled it to 1400 K in 9 ps and then to 100 K, and relaxed it. r²SCAN at 500 eV (PAW, Γ point, dipole correction) then relaxed it for up to 12 steps, towards 0.12 eV/Å. Atoms tagged 0 stayed where the potentials put them, and those tagged 2 moved as one body. The undoped stacks' and crystalline oxides' values were calculated beforehand in the DFT code, with the same PAW files. A threshold shift is the vacuum step of a blank, which is the same stack with a layer of HfO₂, less this stack's.", "check_against_measurements": "This method missed its check: for six elements, differences between mean shifts were 0.32 V off, where 0.25 was allowed and predicting no change gives 0.44. That supports a large change's direction, and not its size. The other quantities are unchecked. Measured with Al alone, in other stacks: +40 mV for each 10¹⁴/cm² (Suarez-Segovia et al., IEEE Electron Device Letters), and +0.12 V for 0.56 nm of its oxide (Zheng et al., IEEE Transactions on Electron Devices, 2022). Measured with Ti alone, in other stacks: about +0.25 V for 1 nm of its oxide (Maeng et al., Applied Physics Letters 96, 082905, 2010).", "limits": "There is no silicon channel, gate metal or fixed charge, and the layer was put at the interface by hand. The potentials have no explicit long-range electrostatics. PET-MAD's energies favour large dipoles more than r²SCAN's do, so it probably exaggerates differences between layers. The slab's free faces can set its gap. The melt's height is fixed by an assumed volume for each oxide, which the added thickness mostly repeats.", "note": "This is one small glass. Its step scatters from glass to glass by 0.6 to 1.2 V, depending on the layer, so only the mean of many is a prediction. A state's shares are as the DFT code divides it among the atoms, and another division would give other shares.", "zero_of_the_shifts": "The blank only adds HfO₂ to HfO₂, which should shift nothing, yet its vacuum step lies 0.26 ± 0.05 V from that of the stack with no layer, for an unknown cause. So the zero of these shifts is unsure by about that much, and those from the blank were mostly more negative than the measured ones.", "threshold_shift_of_all_cells_V": {"mean": 0.167, "standard_error": 0.069, "cells": 128, "mean_from_the_stack_with_no_layer": 0.431}, "r2SCAN": {"vacuum_step_hafnia_less_silica_eV": -2.595, "slab_gap_eV": 3.493, "highest_filled_state_shares": {"O": 0.95, "Si": 0.02, "Hf": 0.0, "Al": 0.03, "Ti": 0.0}, "lowest_empty_state_shares": {"O": 0.19, "Si": 0.01, "Hf": 0.01, "Al": 0.01, "Ti": 0.78}, "threshold_shift_V": 1.036, "largest_force_left_eV_per_angstrom": 0.095, "dopants": {"Al": {"effective_coordination_number": 3.98, "oxygen_bond_angstrom": 1.788, "share_of_its_oxygens_on_Si": 0.33, "share_of_its_oxygens_on_Hf": 0.67}, "Ti": {"effective_coordination_number": 3.88, "oxygen_bond_angstrom": 1.822, "share_of_its_oxygens_on_Si": 0.67, "share_of_its_oxygens_on_Hf": 0.22}}, "Si_O_Si_bridges": 39, "oxygens_on_one_Si": 19, "O_O_bonds": 0}, "structure_from_the_learned_potentials": {"cell_angstrom": [10.5, 10.5, 29.0], "elements": "O O Si O O O O Si Si O O Si O O O Si O O Si Si Si O O Si O O O Si O O Si Si O O O O O Si Si O O O Si Si O O Si O O Si O O O O O O O O O Si O Si Si O O O O Si Si O O Si O Hf O Hf O Hf Hf O O Hf Hf O O O O Hf O O O O O O O Hf O Hf O Hf O Hf O O Hf O O Hf O O O Hf O Hf O O O O O Hf O O O Hf O O O O Hf Hf O Hf Hf Hf O O O Hf O O O O O Hf O Al Ti Al O Al Al Al O O O O O Al Ti O O O O O O", "tags": "011101000101001110010010000011001100010010101110111010100001101011110111112211121121222211222112111112122111222222221111121112121221121222211222111111111111111111111", "positions_angstrom": [[2.293, 9.936, 7.368], [7.873, 0.565, 10.084], [5.102, 7.0, 12.591], [2.988, 5.074, 11.03], [10.026, 10.475, 7.573], [6.195, 5.639, 15.624], [7.614, 9.796, 6.264], [3.198, 8.731, 6.774], [0.568, 2.601, 8.841], [1.318, 9.637, 12.369], [9.346, 1.275, 5.476], [0.978, 9.484, 13.946], [1.461, 1.271, 8.849], [9.196, 4.045, 5.608], [5.574, 2.569, 12.134], [6.519, 6.089, 10.047], [3.943, 8.103, 13.06], [6.15, 9.936, 8.42], [1.002, 10.329, 8.268], [6.869, 3.523, 12.067], [3.392, 6.002, 7.65], [3.493, 7.612, 7.926], [6.611, 4.648, 10.881], [0.441, 7.893, 5.973], [5.853, 1.203, 6.458], [0.282, 7.858, 7.615], [1.754, 5.787, 7.716], [6.083, 5.442, 6.915], [9.584, 6.118, 12.668], [5.243, 0.408, 10.69], [0.398, 6.431, 8.425], [9.341, 2.633, 6.397], [7.987, 6.728, 10.174], [3.677, 2.594, 10.321], [2.081, 8.043, 5.701], [0.166, 2.857, 7.299], [4.703, 9.292, 6.292], [3.038, 4.006, 9.842], [6.062, 10.117, 6.803], [10.09, 9.16, 5.392], [3.606, 0.788, 12.453], [6.029, 2.026, 8.919], [3.062, 8.412, 19.054], [9.2, 10.286, 6.168], [0.863, 9.52, 9.691], [1.501, 3.754, 9.422], [0.243, 9.803, 11.163], [9.614, 5.577, 7.83], [5.497, 9.949, 14.688], [4.459, 1.665, 11.396], [9.671, 2.566, 9.628], [6.267, 6.156, 8.358], [2.98, 3.42, 13.087], [4.55, 5.86, 6.449], [0.767, 7.858, 14.277], [10.116, 6.56, 5.462], [7.469, 5.895, 6.142], [5.995, 3.833, 6.919], [8.076, 2.392, 7.377], [6.352, 0.56, 9.556], [4.559, 5.522, 13.014], [9.087, 5.544, 6.253], [8.927, 1.637, 10.705], [3.85, 4.76, 8.62], [9.603, 8.698, 11.453], [2.037, 5.914, 13.368], [5.484, 6.99, 10.981], [3.061, 4.94, 12.639], [6.465, 2.39, 7.401], [8.168, 2.639, 11.688], [0.389, 6.51, 10.001], [7.168, 7.021, 14.961], [6.444, 4.595, 19.843], [8.136, 0.591, 19.514], [4.695, 0.524, 21.598], [8.187, 1.786, 23.177], [9.782, 9.971, 19.937], [1.119, 6.228, 19.561], [6.316, 8.742, 17.994], [6.433, 2.937, 23.606], [3.402, 3.933, 15.918], [8.737, 9.679, 15.641], [9.933, 4.371, 22.075], [8.416, 8.172, 14.322], [4.694, 5.773, 21.593], [9.94, 0.495, 23.552], [1.184, 0.529, 21.594], [4.689, 7.033, 23.174], [1.093, 2.554, 17.65], [6.492, 2.965, 16.833], [9.943, 8.186, 23.604], [8.19, 8.502, 21.791], [4.692, 8.5, 21.786], [6.407, 9.835, 19.921], [1.129, 5.126, 17.924], [4.688, 1.786, 23.177], [5.265, 10.491, 17.614], [4.738, 6.029, 19.49], [6.415, 1.898, 19.483], [2.81, 3.734, 17.911], [10.205, 10.302, 14.429], [1.185, 1.786, 23.176], [10.289, 0.25, 16.971], [1.184, 3.253, 21.785], [1.186, 7.036, 23.171], [7.632, 0.834, 15.456], [6.602, 7.112, 19.217], [5.768, 1.066, 15.952], [6.444, 0.495, 23.549], [4.687, 3.247, 21.782], [2.936, 5.744, 23.537], [9.94, 9.623, 22.078], [8.183, 5.779, 21.594], [2.936, 4.366, 22.072], [8.184, 3.252, 21.787], [1.179, 5.777, 21.591], [1.628, 8.177, 18.349], [2.945, 4.651, 19.854], [8.537, 5.951, 15.164], [10.318, 9.11, 18.14], [3.21, 9.822, 19.803], [2.937, 8.184, 23.603], [4.136, 1.48, 14.914], [4.751, 0.798, 19.481], [9.977, 4.722, 19.929], [6.438, 5.744, 23.55], [2.976, 7.141, 20.084], [6.437, 8.185, 23.608], [10.035, 3.746, 18.023], [6.443, 9.619, 22.08], [8.195, 0.528, 21.596], [7.682, 4.097, 15.503], [8.24, 6.002, 19.526], [6.436, 4.37, 22.077], [3.746, 2.175, 18.601], [9.935, 2.937, 23.604], [2.937, 0.494, 23.545], [8.189, 7.033, 23.178], [2.936, 2.935, 23.602], [3.5, 6.852, 15.609], [8.719, 2.407, 18.829], [1.189, 8.503, 21.78], [9.934, 5.745, 23.547], [2.94, 9.619, 22.078], [4.405, 7.929, 18.298], [7.036, 3.316, 18.56], [3.985, 10.182, 13.84], [9.714, 6.959, 14.176], [9.484, 3.135, 16.139], [4.427, 5.479, 15.979], [2.897, 2.719, 14.649], [0.292, 1.75, 16.168], [10.101, 0.768, 11.376], [6.87, 8.066, 16.23], [9.676, 8.138, 16.644], [8.157, 4.781, 17.897], [4.424, 5.164, 17.777], [2.623, 7.329, 14.22], [9.496, 6.937, 11.118], [2.442, 9.543, 14.691], [7.182, 3.88, 13.641], [1.42, 1.952, 14.958], [6.394, 7.174, 13.532], [9.825, 7.239, 19.322], [8.067, 9.815, 17.909]]}, "structure_after_r2SCAN": {"cell_angstrom": [10.5, 10.5, 29.0], "elements": "O O Si O O O O Si Si O O Si O O O Si O O Si Si Si O O Si O O O Si O O Si Si O O O O O Si Si O O O Si Si O O Si O O Si O O O O O O O O O Si O Si Si O O O O Si Si O O Si O Hf O Hf O Hf Hf O O Hf Hf O O O O Hf O O O O O O O Hf O Hf O Hf O Hf O O Hf O O Hf O O O Hf O Hf O O O O O Hf O O O Hf O O O O Hf Hf O Hf Hf Hf O O O Hf O O O O O Hf O Al Ti Al O Al Al Al O O O O O Al Ti O O O O O O", "tags": "011101000101001110010010000011001100010010101110111010100001101011110111112211121121222211222112111112122111222222221111121112121221121222211222111111111111111111111", "positions_angstrom": [[2.293, 9.936, 7.368], [7.87, 0.577, 10.084], [5.063, 7.188, 12.53], [2.995, 5.177, 10.965], [10.026, 10.475, 7.573], [6.125, 5.906, 15.541], [7.614, 9.796, 6.264], [3.198, 8.731, 6.774], [0.568, 2.601, 8.841], [1.322, 9.732, 12.343], [9.346, 1.275, 5.476], [0.928, 9.651, 13.911], [1.461, 1.271, 8.849], [9.196, 4.045, 5.608], [5.55, 2.654, 12.141], [6.495, 6.165, 10.026], [3.923, 8.313, 13.004], [6.15, 9.936, 8.42], [1.002, 10.329, 8.268], [6.846, 3.606, 12.028], [3.392, 6.002, 7.65], [3.493, 7.612, 7.926], [6.582, 4.729, 10.859], [0.441, 7.893, 5.973], [5.853, 1.203, 6.458], [0.282, 7.858, 7.615], [1.754, 5.787, 7.716], [6.083, 5.442, 6.915], [9.52, 6.197, 12.657], [5.26, 0.453, 10.716], [0.398, 6.431, 8.425], [9.341, 2.633, 6.397], [7.952, 6.83, 10.158], [3.683, 2.65, 10.302], [2.081, 8.043, 5.701], [0.166, 2.857, 7.299], [4.703, 9.292, 6.292], [3.019, 4.048, 9.833], [6.062, 10.117, 6.803], [10.09, 9.16, 5.392], [3.554, 0.916, 12.411], [6.029, 2.026, 8.919], [2.951, 8.815, 18.958], [9.2, 10.286, 6.168], [0.833, 9.535, 9.693], [1.484, 3.762, 9.443], [0.221, 9.851, 11.153], [9.614, 5.577, 7.83], [5.478, 10.211, 14.648], [4.471, 1.735, 11.365], [9.666, 2.581, 9.626], [6.267, 6.156, 8.358], [2.918, 3.646, 13.068], [4.55, 5.86, 6.449], [0.674, 8.041, 14.266], [10.116, 6.56, 5.462], [7.469, 5.895, 6.142], [5.995, 3.833, 6.919], [8.076, 2.392, 7.377], [6.352, 0.566, 9.553], [4.506, 5.728, 13.002], [9.087, 5.544, 6.253], [8.902, 1.672, 10.699], [3.85, 4.76, 8.62], [9.609, 8.731, 11.495], [1.99, 6.179, 13.209], [5.456, 7.092, 10.932], [3.019, 5.145, 12.573], [6.465, 2.39, 7.401], [8.127, 2.691, 11.664], [0.391, 6.528, 10.002], [7.095, 7.296, 14.902], [6.344, 5.001, 19.751], [8.005, 0.986, 19.412], [4.577, 0.966, 21.495], [8.069, 2.228, 23.074], [9.657, 10.391, 19.851], [1.034, 6.628, 19.449], [6.223, 9.117, 17.882], [6.315, 3.379, 23.502], [3.354, 4.189, 15.86], [8.67, 9.994, 15.518], [9.815, 4.814, 21.971], [8.344, 8.432, 14.26], [4.576, 6.216, 21.489], [9.822, 0.938, 23.448], [1.066, 0.971, 21.49], [4.571, 7.476, 23.071], [0.98, 2.92, 17.614], [6.398, 3.295, 16.752], [9.825, 8.629, 23.501], [8.072, 8.944, 21.687], [4.574, 8.943, 21.682], [6.294, 10.24, 19.833], [1.017, 5.511, 17.819], [4.57, 2.228, 23.074], [5.186, 10.885, 17.514], [4.632, 6.446, 19.38], [6.292, 2.307, 19.391], [2.694, 4.124, 17.827], [10.166, 10.51, 14.332], [1.067, 2.229, 23.072], [10.186, 0.601, 16.884], [1.066, 3.695, 21.681], [1.068, 7.479, 23.067], [7.591, 1.171, 15.364], [6.505, 7.519, 19.133], [5.712, 1.384, 15.825], [6.326, 0.938, 23.445], [4.569, 3.69, 21.679], [2.818, 6.186, 23.433], [9.822, 10.066, 21.974], [8.065, 6.222, 21.49], [2.818, 4.809, 21.968], [8.066, 3.694, 21.683], [1.061, 6.219, 21.487], [1.523, 8.564, 18.247], [2.808, 5.092, 19.75], [8.462, 6.235, 15.119], [10.203, 9.49, 18.079], [3.09, 10.228, 19.7], [2.819, 8.626, 23.499], [4.026, 1.687, 14.858], [4.643, 1.194, 19.366], [9.872, 5.127, 19.836], [6.32, 6.186, 23.447], [2.869, 7.565, 20.006], [6.319, 8.628, 23.504], [9.933, 4.124, 17.954], [6.325, 10.061, 21.976], [8.077, 0.971, 21.492], [7.62, 4.377, 15.424], [8.143, 6.405, 19.415], [6.318, 4.813, 21.973], [3.589, 2.585, 18.591], [9.817, 3.38, 23.501], [2.819, 0.937, 23.441], [8.071, 7.476, 23.075], [2.818, 3.378, 23.499], [3.402, 7.077, 15.533], [8.603, 2.802, 18.763], [1.071, 8.946, 21.677], [9.816, 6.187, 23.443], [2.822, 10.062, 21.974], [4.3, 8.327, 18.215], [6.925, 3.71, 18.47], [3.937, 10.338, 13.801], [9.616, 7.192, 14.064], [9.414, 3.479, 16.077], [4.369, 5.735, 15.881], [2.818, 2.947, 14.615], [0.202, 2.108, 16.135], [10.067, 0.806, 11.39], [6.75, 8.331, 16.169], [9.515, 8.489, 16.63], [8.054, 5.155, 17.808], [4.343, 5.519, 17.7], [2.554, 7.551, 14.13], [9.479, 6.984, 11.081], [2.387, 9.698, 14.663], [7.142, 4.046, 13.582], [1.325, 2.233, 14.922], [6.354, 7.408, 13.456], [9.728, 7.641, 19.265], [7.949, 10.2, 17.819]]}, "run_times": ["melt and quench of 2 cells with the learned potential PET-MAD, 64 runs (165 atoms): 2,324 to 6,083 s each on 4 vCPUs (AMD EPYC, Intel Xeon).", "r²SCAN relaxation, 128 runs (165 atoms): 109 to 715 s each on 16 vCPUs (AMD EPYC, Intel Xeon).", "HSE06 single point, 4 runs (165 atoms): 461 to 932 s each on 16 vCPUs (AMD EPYC, Intel Xeon)."]}